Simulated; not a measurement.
{"material": "amorphous SiO₂/largely crystalline HfO₂ with an oxide layer of 75% Dy and 25% Ce", "family": "dipole layers between amorphous silica and largely crystalline hafnia", "design": {"dopant": "Ce", "codopant": "Dy", "share": 75}, "added_cations_1e14_per_cm2": {"Ce": 1.81, "Dy": 5.44}, "method": "Learned potentials made this structure. NEP89 quenched the two films, and PET-MAD relaxed them, and then, with every mass set to 25 u, melted the middle of the stack at 5000 K, held it at 3200 K for 4.5 ps, cooled it to 1400 K in 9 ps and then to 100 K, and relaxed it. r²SCAN in our DFT code at 500 eV (PAW, Γ point, dipole correction) then relaxed it for up to 12 steps, towards 0.12 eV/Å. Atoms tagged 0 stayed where the potentials put them, and those tagged 2 moved as one body. The undoped stacks' and crystalline oxides' values were calculated beforehand in our DFT code, with the same PAW files. A threshold shift is the vacuum step of a blank, which is the same stack with a layer of HfO₂, less this stack's. The learned potential is poor for open 4f shells, so it melted Y in place of Dy, and only the DFT relaxation tells the two apart. There Dy is trivalent, with its 4f electrons held in the core, so their levels are left out of the gap.", "check_against_measurements": "This method missed its check: for six elements, differences between mean shifts were 0.32 V off, where 0.25 was allowed and predicting no change gives 0.44. That supports a large change's direction, and not its size. The other quantities are unchecked. No measured shift was compared for Ce. Measured with Dy alone, in other stacks: about −0.25 V from a 1 nm cap, of which an unknown share reached the interface (Van Elshocht et al., Journal of Vacuum Science and Technology B 27, 209, 2009).", "limits": "There is no silicon channel, gate metal or fixed charge, and the layer was put at the interface by hand. The potentials have no explicit long-range electrostatics. PET-MAD's energies favour large dipoles more than r²SCAN's do, so it probably exaggerates differences between layers. The slab's free faces can set its gap. The melt's height is fixed by an assumed volume for each oxide, which the added thickness mostly repeats.", "note": "This is one small glass. Its step scatters from glass to glass by 0.6 to 1.2 V, depending on the layer, so only the mean of many is a prediction. A state's shares are as our DFT code divides it among the atoms, and another division would give other shares.", "caution": "Some of these results are doubtful; see the notes after them.", "zero_of_the_shifts": "The blank only adds HfO₂ to HfO₂, which should shift nothing, yet its vacuum step lies 0.26 ± 0.05 V from that of the stack with no layer, for an unknown cause. So the zero of these shifts is unsure by about that much, and those from the blank were mostly more negative than the measured ones.", "threshold_shift_of_all_cells_V": {"mean": -0.515, "standard_error": 0.065, "cells": 123, "mean_from_the_stack_with_no_layer": -0.246}, "r2SCAN": {"vacuum_step_hafnia_less_silica_eV": -0.368, "slab_gap_eV": 1.515, "highest_filled_state_shares": {"O": 0.95, "Si": 0.0, "Hf": 0.05, "Dy": 0.0, "Ce": 0.0}, "lowest_empty_state_shares": {"O": 0.04, "Si": 0.0, "Hf": 0.0, "Dy": 0.0, "Ce": 0.96}, "threshold_shift_V": -0.658, "largest_force_left_eV_per_angstrom": 0.114, "dopants": {"Ce": {"effective_coordination_number": 5.14, "oxygen_bond_angstrom": 2.235, "share_of_its_oxygens_on_Si": 0.25, "share_of_its_oxygens_on_Hf": 0.67}, "Dy": {"effective_coordination_number": 4.92, "oxygen_bond_angstrom": 2.245, "share_of_its_oxygens_on_Si": 0.4, "share_of_its_oxygens_on_Hf": 0.68}}, "Si_O_Si_bridges": 42, "oxygens_on_one_Si": 12, "O_O_bonds": 0}, "structure_from_the_learned_potentials": {"cell_angstrom": [10.5, 10.5, 29.0], "elements": "O Si O Si O O O O O O Si O Si O O O O Si O Si O O O Si O O Si O O O O Si Si Si O O Si O Si O O O O O O O Si Si Si O Si O Si Si O Si O O O O Si O Si Si O O O O O O Si O O Hf O O O O O O O Hf O O Hf O O Hf Hf Hf Hf O O O O O Hf O O O O O Hf O Hf Hf Hf O Hf O Hf Hf O O O Hf O Hf Hf O O O O Hf O O O O O O Hf O O Hf O O Hf O O Hf Hf O O O O O Dy O O Ce O Dy O O O O O Ce O O Dy O Dy Dy Dy", "tags": "100011000101101101011011100110011111000111001110001001111000010000000100112112122211122211122211212112212121122112112112212212222112221121122211111111111111111111111", "positions_angstrom": [[2.275, 1.892, 13.012], [8.499, 0.38, 6.29], [6.005, 5.307, 7.882], [9.253, 5.872, 6.825], [1.409, 2.67, 10.432], [7.014, 3.918, 9.783], [2.183, 1.842, 8.071], [8.112, 10.235, 7.733], [0.698, 2.908, 6.151], [6.5, 9.611, 11.796], [9.8, 2.844, 6.998], [7.703, 6.522, 10.308], [0.963, 1.685, 9.201], [5.594, 0.103, 7.264], [3.378, 3.817, 11.914], [9.231, 8.733, 9.994], [1.512, 9.627, 7.74], [5.488, 9.06, 12.963], [10.091, 1.973, 8.334], [8.152, 7.731, 9.258], [4.378, 4.134, 9.589], [7.318, 10.379, 5.278], [6.341, 0.781, 9.709], [4.244, 4.867, 11.029], [6.362, 1.766, 12.134], [7.854, 5.862, 5.993], [1.434, 7.113, 5.976], [0.027, 7.768, 14.0], [2.842, 8.447, 9.708], [1.994, 0.681, 5.71], [9.397, 4.352, 7.364], [0.89, 8.727, 13.026], [9.785, 10.068, 10.746], [1.882, 3.04, 11.953], [10.375, 9.635, 12.168], [6.173, 7.905, 13.838], [5.011, 2.874, 6.075], [5.503, 6.865, 5.775], [4.252, 7.87, 5.783], [6.83, 8.695, 8.945], [4.174, 8.551, 12.092], [0.497, 0.31, 9.953], [9.069, 6.907, 8.089], [4.816, 9.271, 5.067], [1.645, 7.707, 11.968], [3.466, 6.25, 10.906], [7.239, 5.078, 10.949], [2.5, 8.381, 8.131], [2.096, 2.129, 6.466], [8.59, 2.023, 6.268], [3.078, 7.787, 11.183], [5.71, 4.23, 5.494], [5.738, 3.947, 8.759], [7.267, 2.89, 16.033], [8.3, 4.587, 12.077], [6.91, 0.552, 11.226], [0.723, 3.938, 12.679], [1.685, 7.072, 7.596], [0.053, 6.23, 5.857], [9.991, 10.393, 5.984], [1.025, 9.971, 6.21], [5.732, 5.156, 11.629], [6.66, 10.376, 8.446], [6.28, 5.552, 6.282], [3.852, 8.416, 7.25], [5.303, 1.534, 5.193], [3.381, 3.003, 6.041], [5.571, 2.79, 7.62], [1.128, 8.597, 5.381], [8.558, 0.645, 11.081], [5.718, 0.02, 5.641], [2.946, 6.941, 5.29], [6.456, 7.452, 19.137], [5.625, 10.357, 16.155], [6.347, 9.234, 22.113], [4.22, 1.294, 15.9], [7.788, 10.182, 20.135], [6.344, 3.987, 22.114], [0.567, 1.142, 15.49], [8.097, 3.661, 23.925], [8.097, 8.913, 23.926], [4.595, 5.102, 22.408], [8.168, 5.36, 20.298], [0.403, 6.089, 17.867], [9.679, 2.298, 19.798], [9.846, 9.235, 22.11], [1.103, 1.219, 23.873], [8.095, 10.35, 22.4], [1.459, 4.382, 18.57], [0.346, 9.793, 18.653], [3.551, 7.077, 17.047], [9.849, 1.261, 21.919], [4.597, 1.219, 23.872], [2.843, 3.988, 22.115], [3.193, 5.173, 17.76], [1.169, 10.449, 20.333], [4.597, 10.349, 22.401], [4.503, 10.433, 20.335], [1.094, 3.659, 23.933], [8.583, 6.275, 14.81], [1.896, 3.052, 17.091], [6.346, 6.512, 21.923], [2.845, 7.765, 23.504], [9.657, 8.26, 19.314], [2.845, 2.512, 23.5], [7.011, 7.23, 15.557], [9.846, 2.515, 23.501], [8.83, 2.936, 15.496], [10.301, 7.014, 16.134], [1.091, 8.912, 23.927], [1.096, 5.1, 22.407], [9.834, 6.226, 19.676], [3.343, 7.84, 18.768], [2.848, 1.265, 21.913], [7.615, 2.512, 19.728], [9.176, 0.559, 15.872], [4.592, 3.659, 23.928], [7.654, 8.73, 18.459], [2.851, 1.155, 19.707], [9.849, 3.984, 22.114], [8.089, 1.222, 23.87], [2.159, 0.088, 18.032], [1.102, 6.472, 23.877], [1.095, 10.351, 22.4], [4.196, 8.998, 16.287], [2.85, 6.515, 21.92], [2.844, 9.24, 22.118], [9.845, 6.511, 21.923], [8.098, 6.471, 23.878], [6.097, 10.166, 18.162], [6.241, 0.947, 19.721], [6.344, 1.262, 21.914], [4.597, 8.909, 23.926], [6.347, 7.763, 23.505], [8.465, 7.168, 17.229], [4.531, 2.215, 18.984], [9.846, 7.767, 23.502], [4.744, 5.303, 20.298], [1.82, 7.742, 16.197], [6.344, 2.514, 23.498], [8.098, 5.101, 22.405], [4.596, 6.468, 23.882], [9.88, 3.97, 18.836], [1.053, 5.419, 20.315], [1.989, 9.589, 13.799], [5.181, 10.334, 13.957], [9.968, 5.763, 13.219], [6.398, 2.962, 14.628], [3.358, 3.62, 14.876], [1.264, 3.238, 15.048], [7.244, 1.318, 16.523], [4.46, 2.065, 13.681], [5.402, 6.462, 16.378], [9.712, 0.888, 18.358], [0.476, 5.297, 15.137], [1.401, 2.612, 19.747], [10.251, 9.334, 16.644], [2.203, 10.018, 15.835], [7.37, 9.173, 16.19], [6.524, 3.793, 17.153], [4.644, 7.507, 20.327], [8.603, 0.582, 14.074], [8.115, 2.492, 13.249], [6.475, 4.518, 19.342], [4.174, 3.369, 16.882]]}, "structure_after_r2SCAN": {"cell_angstrom": [10.5, 10.5, 29.0], "elements": "O Si O Si O O O O O O Si O Si O O O O Si O Si O O O Si O O Si O O O O Si Si Si O O Si O Si O O O O O O O Si Si Si O Si O Si Si O Si O O O O Si O Si Si O O O O O O Si O O Hf O O O O O O O Hf O O Hf O O Hf Hf Hf Hf O O O O O Hf O O O O O Hf O Hf Hf Hf O Hf O Hf Hf O O O Hf O Hf Hf O O O O Hf O O O O O O Hf O O Hf O O Hf O O Hf Hf O O O O O Dy O O Ce O Dy O O O O O Ce O O Dy O Dy Dy Dy", "tags": "100011000101101101011011100110011111000111001110001001111000010000000100112112122211122211122211212112212121122112112112212212222112221121122211111111111111111111111", "positions_angstrom": [[2.247, 1.88, 12.94], [8.499, 0.38, 6.29], [6.005, 5.307, 7.882], [9.253, 5.872, 6.825], [1.394, 2.678, 10.394], [7.015, 3.92, 9.769], [2.183, 1.842, 8.071], [8.112, 10.235, 7.733], [0.698, 2.908, 6.151], [6.503, 9.599, 11.745], [9.8, 2.844, 6.998], [7.686, 6.532, 10.288], [0.962, 1.676, 9.187], [5.594, 0.103, 7.264], [3.342, 3.84, 11.882], [9.232, 8.727, 9.965], [1.512, 9.627, 7.74], [5.465, 9.057, 12.893], [10.091, 1.973, 8.334], [8.141, 7.736, 9.244], [4.371, 4.114, 9.573], [7.318, 10.379, 5.278], [6.317, 0.787, 9.691], [4.222, 4.873, 10.997], [6.353, 1.769, 12.09], [7.854, 5.862, 5.993], [1.434, 7.113, 5.976], [-0.029, 7.779, 13.906], [2.833, 8.472, 9.695], [1.994, 0.681, 5.71], [9.397, 4.352, 7.364], [0.87, 8.713, 12.951], [9.776, 10.071, 10.703], [1.857, 3.051, 11.91], [10.365, 9.647, 12.12], [6.111, 7.895, 13.776], [5.011, 2.874, 6.075], [5.503, 6.865, 5.775], [4.252, 7.87, 5.783], [6.82, 8.698, 8.931], [4.16, 8.534, 12.031], [0.502, 0.299, 9.92], [9.069, 6.907, 8.089], [4.816, 9.271, 5.067], [1.617, 7.675, 11.907], [3.444, 6.248, 10.822], [7.216, 5.093, 10.92], [2.5, 8.381, 8.131], [2.096, 2.129, 6.466], [8.59, 2.023, 6.268], [3.057, 7.772, 11.145], [5.71, 4.23, 5.494], [5.738, 3.947, 8.759], [7.182, 2.898, 15.938], [8.276, 4.597, 12.033], [6.91, 0.549, 11.199], [0.678, 3.935, 12.612], [1.685, 7.072, 7.596], [0.053, 6.23, 5.857], [9.991, 10.393, 5.984], [1.025, 9.971, 6.21], [5.707, 5.174, 11.591], [6.66, 10.376, 8.446], [6.28, 5.552, 6.282], [3.852, 8.416, 7.25], [5.303, 1.534, 5.193], [3.381, 3.003, 6.041], [5.571, 2.79, 7.62], [1.128, 8.597, 5.381], [8.549, 0.644, 11.01], [5.718, 0.02, 5.641], [2.946, 6.941, 5.29], [6.261, 7.503, 18.97], [5.523, 10.364, 16.027], [6.143, 9.316, 21.93], [4.131, 1.323, 15.764], [7.615, 10.253, 19.969], [6.14, 4.069, 21.931], [0.486, 1.155, 15.362], [7.893, 3.743, 23.742], [7.893, 8.994, 23.743], [4.391, 5.183, 22.225], [7.984, 5.412, 20.117], [0.284, 6.13, 17.719], [9.51, 2.35, 19.63], [9.641, 9.317, 21.926], [0.899, 1.301, 23.69], [7.891, 10.432, 22.216], [1.314, 4.43, 18.442], [0.178, 9.827, 18.509], [3.442, 7.092, 16.874], [9.645, 1.342, 21.735], [4.393, 1.301, 23.689], [2.639, 4.07, 21.932], [3.026, 5.21, 17.579], [0.978, 10.534, 20.156], [4.393, 10.431, 22.217], [4.312, 10.513, 20.156], [0.89, 3.741, 23.75], [8.497, 6.28, 14.686], [1.831, 3.042, 16.975], [6.142, 6.593, 21.74], [2.641, 7.847, 23.321], [9.482, 8.321, 19.165], [2.641, 2.594, 23.317], [6.917, 7.174, 15.49], [9.642, 2.596, 23.318], [8.75, 2.94, 15.41], [10.19, 7.036, 16.02], [0.887, 8.994, 23.744], [0.892, 5.181, 22.224], [9.64, 6.278, 19.481], [3.195, 7.885, 18.572], [2.644, 1.347, 21.729], [7.46, 2.57, 19.581], [9.097, 0.58, 15.77], [4.388, 3.741, 23.745], [7.47, 8.78, 18.335], [2.686, 1.224, 19.536], [9.645, 4.066, 21.93], [7.885, 1.304, 23.687], [2.019, 0.105, 17.894], [0.898, 6.553, 23.693], [0.89, 10.433, 22.216], [4.087, 9.004, 16.131], [2.646, 6.597, 21.737], [2.64, 9.321, 21.935], [9.641, 6.593, 21.74], [7.894, 6.553, 23.695], [5.916, 10.216, 18.026], [6.064, 1.024, 19.56], [6.14, 1.343, 21.731], [4.393, 8.99, 23.743], [6.143, 7.845, 23.322], [8.344, 7.151, 17.136], [4.382, 2.299, 18.836], [9.642, 7.849, 23.319], [4.529, 5.383, 20.114], [1.714, 7.754, 16.041], [6.14, 2.596, 23.315], [7.894, 5.183, 22.222], [4.392, 6.55, 23.699], [9.728, 4.011, 18.648], [0.86, 5.482, 20.139], [1.978, 9.578, 13.7], [5.132, 10.345, 13.85], [9.923, 5.78, 13.128], [6.337, 3.0, 14.522], [3.299, 3.659, 14.752], [1.217, 3.249, 14.951], [7.144, 1.316, 16.387], [4.425, 2.061, 13.597], [5.284, 6.379, 16.251], [9.566, 0.932, 18.171], [0.373, 5.295, 15.026], [1.229, 2.677, 19.606], [10.149, 9.345, 16.5], [2.106, 10.039, 15.741], [7.22, 9.136, 16.118], [6.433, 3.791, 17.053], [4.44, 7.577, 20.179], [8.53, 0.601, 13.968], [8.081, 2.539, 13.192], [6.283, 4.565, 19.216], [4.098, 3.45, 16.756]]}, "notes_on_the_results": {"known_limit": "Where our DFT code holds a lanthanide's 4f shell in the core, it uses pslibrary's PAW files with an added f projector. That projector was set by agreement with VASP, so a repeat in VASP isn't wholly independent. "}, "run_times": ["melt and quench of 2 cells with the learned potential PET-MAD, 64 runs (165 atoms): 2,135 to 6,013 s each on 4 vCPUs (AMD EPYC, Intel Xeon).", "r²SCAN relaxation in our DFT code, 128 runs (165 atoms): 300 to 4,334 s each on 16 vCPUs (AMD EPYC, Intel Xeon).", "HSE06 single point in our DFT code, 4 runs (165 atoms): 596 to 1,143 s each on 16 vCPUs (AMD EPYC, Intel Xeon)."]}